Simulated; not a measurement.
{"formula": "C8H10N14O4", "space_group": "P-1", "property": "band gap under pressure", "method": {"name": "r²SCAN+rVV10, from cells of slightly less and more volume with the shape and atoms relaxed, at 0 K", "program": "dft", "known_error": "In our tests of r²SCAN on nine mostly stiff crystals without moments, the gap's dE/d ln V was on average 1.0 eV from the measured one and its dE/dP 7 meV per GPa, though a soft crystal's error per GPa can be many times that."}, "notes": ["Its molecules, chains or layers are only weakly bound to one another, so the modulus, and any slope per GPa, is rough.", "The remaining notes are on the crystal's structure and ground state.", "In a crystal of molecules, the gap in r²SCAN+rVV10 was typically 35 to 45% narrower than by G₀W₀ in our tests."], "structure": {"cell": {"a": 5.385, "b": 6.508, "c": 10.47, "alpha": 83.05, "beta": 77.88, "gamma": 72.41}, "sites": [["C", "2i", 0.0295, 0.2342, 0.0168], ["C", "2i", 0.0418, 0.9385, 0.5548], ["C", "2i", 0.3099, 0.8347, 0.5096], ["C", "2i", 0.3973, 0.2902, 0.9108], ["H", "2i", 0.0337, 0.5186, 0.2328], ["H", "2i", 0.1716, 0.7787, 0.9615], ["H", "2i", 0.1763, 0.1008, 0.2463], ["H", "2i", 0.1973, 0.2678, 0.7068], ["H", "2i", 0.456, 0.6725, 0.1684], ["O", "2i", 0.2776, 0.3877, 0.4747], ["O", "2i", 0.4092, 0.6563, 0.6983], ["N", "2i", 0.0442, 0.3188, 0.7824], ["N", "2i", 0.1541, 0.284, 0.8961], ["N", "2i", 0.1676, 0.0291, 0.345], ["N", "2i", 0.1879, 0.212, 0.1005], ["N", "2i", 0.3819, 0.8917, 0.3833], ["N", "2i", 0.4223, 0.2454, 0.0334], ["N", "2i", 0.4934, 0.6917, 0.5813]], "relaxed_in": "r²SCAN+rVV10", "starting_structure": "a measured one from the Crystallography Open Database"}, "values": {"gap_slope_with_pressure_meV_per_GPa": -190, "gap_slope_with_log_volume_eV": 3.13, "least_direct_gap_slope_with_log_volume_eV": 1.96, "hydrostatic_bulk_modulus_GPa": 16.4}, "ground_state": {"method": "r²SCAN+rVV10", "program": "dft", "energy_above_hull_meV_per_atom": 472, "band_gap_eV": 2.1, "magnetic_order": "none"}, "notes_on_the_results": {"notes": ["With 2% less and more volume (steps of 0.02 in ln V), and the shape and atoms relaxed, the pressure changes by +0.36 and −0.30 GPa, which is a bulk modulus of 16.4 GPa. Each 1% of volume changes a by 0.25%, b by 0.56% and c by 0.27%, and the angles too.", "The r²SCAN+rVV10 gap changes by −64 meV when squeezed and by +61 meV when stretched, so dE/d ln V is 3.13 eV and dE/dP is −190.3 meV per GPa.", "The least direct gap changes by −40 meV when squeezed and by +38 meV when stretched, so its dE/d ln V is 1.96 eV and its dE/dP is −119.4 meV per GPa."]}, "run_times": {"this_property": ["r²SCAN+rVV10 relaxation in a fixed cell, 11 runs (36 atoms, 126 k-points): from 19 s (4 steps) to 85 s (9 steps) on 16 vCPUs, summing to 9.4 min.", "r²SCAN+rVV10 single point with band energies, 3 runs (36 atoms, 32 k-points): from 9 s (bands at 56 k-points) to 12 s (bands at 62 k-points) on 16 vCPUs (Intel Xeon), summing to 33 s.", "Together these used 2.7 vCPU-hours."]}}